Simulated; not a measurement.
{"series": "the Si 2p line of Si that is bonded to two N and two O at an interface, from that of the amorphous Si₃N₄ there, by the stack", "what_changes": "the stack, and the atom's own place and strain", "about": "These values are gathered from the members' own records, and the series may have further members that aren't given here. A pair of members is compared in the methods that have both. The methods disagree on it if two put it in opposite orders, each by more than any stated margin, and it's otherwise too close to tell if one is within that margin. Signs are counted likewise. A percentage is null where the mean size is within the margin. Agreement between methods doesn't show that they're right.", "quantities": [{"quantity": "its shift, in eV", "methods_and_checks": ["XPS binding energies by ΔSCF in VASP 6.6.1, with plane waves to 420 eV and PAW potentials, in the screened hybrid HSE06, the meta-GGA r²SCAN and the GGA PBEsol, each self-consistent. A binding energy is the total energy with one core electron taken from one atom, less the ground state's, with the atoms held. The valence electrons relax about the hole. The hole is spherical and has no spin, and the other core electrons are frozen, so there are no multiplets, spin–orbit splittings, satellites or widths. The structures were relaxed beforehand in our DFT code's HSE06. The runs have the one k-point (¼, ¼, ¼). The electron leaves the cell, and the hole's periodic images are removed by this study's own solution of Komsa and Pasquarello's model, with the layers' calculated optical permittivities. That leaves a lone hole at its nearest interface, with the thick layer on each side going on for ever, and with any layer of under 8.5 Å between them as it is. No layer has free carriers. Each binding energy is calculated as a difference from the same line in a gas, and put on an absolute scale by the measured Si 2p at 107.3 eV in SiH₄ (as given in Ozaki, arXiv:1607.05544, 2016). A shift uses no measured value. The valence edge of amorphous Si₃N₄ is its bulk's, at the layer's middle in the clean stack, in each functional's own bands, and a crystal's includes spin–orbit coupling. Its distance from this cell's last filled level is our DFT code's, with r²SCAN's for PBEsol. A measurement from the Fermi level is higher by that level's height over the edge. Against measurements, this study's HSE06 values (r²SCAN's at metals) were off on average by 0.32 eV (28.4%) in 55 shifts of atoms at interfaces or defects (with the right sign in 50 of the 51 of 0.3 eV or more), 0.33 eV (12.1%) in 16 shifts between layers (with the right sign in 16 of the 16 of 0.3 eV or more) and 0.42 eV (42% of a typical shift of 1 eV) in 38 lines counted from another element's or from a metal's Fermi level. Our marks are 25% with nine right signs in ten for each of the first two groups, and 0.5 eV for the third. By those, the first misses. Without GeO₂'s values, whose miss led us to change Ge's PAW file, the first group was 0.29 eV (26.6%) off, and the first misses. 49 more measured values have no calculated one. A measured peak's assignment to a bonding is itself often inferred, and some were measured on another shell, as Ga's and Ge's 3d. Of the shifts in the first two groups, Si's 36 were 0.20 eV (10.8%) off. As a test of the frozen core, HSE06's shifts between gas molecules were set against all-electron ΔSCF in PySCF: Si 2p was, on average over 5 shifts, 0.26 eV (12%) too large. Each value is one atom's, in one small model, and atoms of one bonding differ by a few tenths of an eV in a glass. The core is frozen but for the hole."], "members": [{"member": "Si110 in a stack of SiO₂ on Si₃N₄, 0.8 Å into the amorphous SiO₂ from interface 1", "HSE06": 0.95, "r²SCAN": 0.97, "PBEsol": 0.89}, {"member": "Si169 in a stack of SiO₂ on Si₃N₄ (model 2), 0.4 Å into the amorphous SiO₂ from interface 1", "HSE06": 1.02, "r²SCAN": 1.03, "PBEsol": 0.97}, {"member": "Si2 in a stack of amorphous Al₂O₃ on amorphous Si₃N₄, at interface 2", "note": "Its offsets depend much on the model, and shouldn't be taken for a real stack's. It puts Al₂O₃'s conduction edge over 1 eV under Si₃N₄'s, where this study's stacks of each on Si imply about 0.3 eV.", "HSE06": 1.31, "r²SCAN": 1.32, "PBEsol": 1.26}, {"member": "Si36 in a stack of amorphous Al₂O₃ on amorphous Si₃N₄, 1.6 Å into the amorphous Si₃N₄ from interface 1", "note": "Its offsets depend much on the model, and shouldn't be taken for a real stack's. It puts Al₂O₃'s conduction edge over 1 eV under Si₃N₄'s, where this study's stacks of each on Si imply about 0.3 eV.", "HSE06": 0.69, "r²SCAN": 0.71, "PBEsol": 0.64}], "agreement": {"margin": 0.1, "all methods": {"on_each_member's_sign": {"agree": 4, "disagree": 0}, "on_each_pair's_order": {"agree": 5, "disagree": 0, "too_close_to_tell": 1}}, "r²SCAN against HSE06": {"on_each_member's_sign": {"agree": 4, "disagree": 0}, "on_each_pair's_order": {"agree": 5, "disagree": 0, "too_close_to_tell": 1}, "mean_difference": 0.015, "mean_absolute_difference_as_percent_of_the_mean_size": 1.5, "mean_absolute_difference_in_changes_between_members_as_percent_of_their_mean_size": 2.1}, "PBEsol against HSE06": {"on_each_member's_sign": {"agree": 4, "disagree": 0}, "on_each_pair's_order": {"agree": 5, "disagree": 0, "too_close_to_tell": 1}, "mean_difference": -0.0525, "mean_absolute_difference_as_percent_of_the_mean_size": 5.3, "mean_absolute_difference_in_changes_between_members_as_percent_of_their_mean_size": 1.6}}}]}